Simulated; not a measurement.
{"series": "Core levels after adsorption of EtOH on amorphous Al₂O₃", "what_changes": "how the surface is ended", "about": "These values are gathered from the members' own records, and the series may have further members that aren't given here. A pair of members is compared in the methods that have both. The methods disagree on it if two put it in opposite orders, each by more than any stated margin, and it's otherwise too close to tell if one is within that margin. Signs are counted likewise. A percentage is null where the mean size is within the margin. Agreement between methods doesn't show that they're right.", "quantities": [{"quantity": "O 1s binding energy from the clean face's vacuum level, in eV", "methods_and_checks": ["Plane-wave PAW DFT in VASP 6.6.1, as the difference of total energies with and without a core hole, corrected on a surface for the hole's periodic images. Each functional takes the same structure, which r²SCAN+rVV10 in our DFT code relaxed, mostly from a learned potential's proposal. Each element's binding energies are tied to one measured line, so the functionals' agreement on their size shows little, and it's their changes between members that test them. The runs have a frozen core, and on our test molecules r²SCAN's 2p shifts of Al, Si, P and S were on average 6 to 7% larger than all-electron PySCF's, by up to 0.6 eV, and some metals' were off by as large a share or more. A small shift whose initial- and final-state parts nearly cancel can be off by a larger one. A member with unlike atoms of an element gives the sort that its note names. Unless the quantity names an element, that atom can be of another element from one member to the next, as the one that binds comes first. Outside metals each face has its own zero, its vacuum level, so a change of binding energy between faces includes that of their potentials, and spectra wouldn't show it as it stands. Members can differ in their site and coverage, and their own records have the known errors."], "members": [{"member": "bare amorphous Al₂O₃", "note": "1s of O in EtOH, bonded to H and C, and to Al of the surface", "r²SCAN": 540.52, "HSE06": 540.54, "PBEsol": 540.48}, {"member": "amorphous Al₂O₃ with 7.2 F per nm²", "note": "1s of O in EtOH, bonded to H and C, and to Al of the surface; its sort is unchecked against measurements", "r²SCAN": 541.07, "HSE06": 541.09, "PBEsol": 541.04}, {"member": "amorphous Al₂O₃ with 7.2 OH per nm²", "note": "1s of O in EtOH, bonded to H and C, and to Al of the surface", "r²SCAN": 539.71, "HSE06": 539.73, "PBEsol": 539.66}], "agreement": {"margin": 0.1, "all methods": {"on_each_member's_sign": {"agree": 3, "disagree": 0}, "on_each_pair's_order": {"agree": 3, "disagree": 0}}, "HSE06 against r²SCAN": {"on_each_member's_sign": {"agree": 3, "disagree": 0}, "on_each_pair's_order": {"agree": 3, "disagree": 0}, "mean_difference": 0.02, "mean_absolute_difference_as_percent_of_the_mean_size": 0.0, "mean_absolute_difference_in_changes_between_members_as_percent_of_their_mean_size": 0.0}, "PBEsol against r²SCAN": {"on_each_member's_sign": {"agree": 3, "disagree": 0}, "on_each_pair's_order": {"agree": 3, "disagree": 0}, "mean_difference": -0.04, "mean_absolute_difference_as_percent_of_the_mean_size": 0.0, "mean_absolute_difference_in_changes_between_members_as_percent_of_their_mean_size": 1.5}}}, {"quantity": "shift from free EtOH's O bonded to H and C, in eV", "methods_and_checks": ["Plane-wave PAW DFT in VASP 6.6.1, as the difference of total energies with and without a core hole, corrected on a surface for the hole's periodic images. Each functional takes the same structure, which r²SCAN+rVV10 in our DFT code relaxed, mostly from a learned potential's proposal. Each element's binding energies are tied to one measured line, so the functionals' agreement on their size shows little, and it's their changes between members that test them. The runs have a frozen core, and on our test molecules r²SCAN's 2p shifts of Al, Si, P and S were on average 6 to 7% larger than all-electron PySCF's, by up to 0.6 eV, and some metals' were off by as large a share or more. A small shift whose initial- and final-state parts nearly cancel can be off by a larger one. A member with unlike atoms of an element gives the sort that its note names. Unless the quantity names an element, that atom can be of another element from one member to the next, as the one that binds comes first. Outside metals each face has its own zero, its vacuum level, so a change of binding energy between faces includes that of their potentials, and spectra wouldn't show it as it stands. Members can differ in their site and coverage, and their own records have the known errors."], "members": [{"member": "bare amorphous Al₂O₃", "note": "1s of O in EtOH, bonded to H and C, and to Al of the surface; counted from free EtOH's O bonded to H and C", "r²SCAN": 1.75, "HSE06": 1.78, "PBEsol": 1.64}, {"member": "amorphous Al₂O₃ with 7.2 F per nm²", "note": "1s of O in EtOH, bonded to H and C, and to Al of the surface; counted from free EtOH's O bonded to H and C; its sort is unchecked against measurements", "r²SCAN": 2.31, "HSE06": 2.33, "PBEsol": 2.21}, {"member": "amorphous Al₂O₃ with 7.2 OH per nm²", "note": "1s of O in EtOH, bonded to H and C, and to Al of the surface; counted from free EtOH's O bonded to H and C", "r²SCAN": 0.95, "HSE06": 0.97, "PBEsol": 0.83}], "agreement": {"margin": 0.1, "all methods": {"on_each_member's_sign": {"agree": 3, "disagree": 0}, "on_each_pair's_order": {"agree": 3, "disagree": 0}}, "HSE06 against r²SCAN": {"on_each_member's_sign": {"agree": 3, "disagree": 0}, "on_each_pair's_order": {"agree": 3, "disagree": 0}, "mean_difference": 0.0233, "mean_absolute_difference_as_percent_of_the_mean_size": 1.4, "mean_absolute_difference_in_changes_between_members_as_percent_of_their_mean_size": 0.7}, "PBEsol against r²SCAN": {"on_each_member's_sign": {"agree": 3, "disagree": 0}, "on_each_pair's_order": {"agree": 3, "disagree": 0}, "mean_difference": -0.11, "mean_absolute_difference_as_percent_of_the_mean_size": 6.6, "mean_absolute_difference_in_changes_between_members_as_percent_of_their_mean_size": 1.5}}}, {"quantity": "C 1s binding energy from the clean face's vacuum level, in eV", "methods_and_checks": ["Plane-wave PAW DFT in VASP 6.6.1, as the difference of total energies with and without a core hole, corrected on a surface for the hole's periodic images. Each functional takes the same structure, which r²SCAN+rVV10 in our DFT code relaxed, mostly from a learned potential's proposal. Each element's binding energies are tied to one measured line, so the functionals' agreement on their size shows little, and it's their changes between members that test them. The runs have a frozen core, and on our test molecules r²SCAN's 2p shifts of Al, Si, P and S were on average 6 to 7% larger than all-electron PySCF's, by up to 0.6 eV, and some metals' were off by as large a share or more. A small shift whose initial- and final-state parts nearly cancel can be off by a larger one. A member with unlike atoms of an element gives the sort that its note names. Unless the quantity names an element, that atom can be of another element from one member to the next, as the one that binds comes first. Outside metals each face has its own zero, its vacuum level, so a change of binding energy between faces includes that of their potentials, and spectra wouldn't show it as it stands. Members can differ in their site and coverage, and their own records have the known errors."], "members": [{"member": "bare amorphous Al₂O₃", "note": "1s of C in EtOH, bonded to 2 H, O and C", "r²SCAN": 293.28, "HSE06": 293.37, "PBEsol": 293.15}, {"member": "amorphous Al₂O₃ with 7.2 F per nm²", "note": "1s of C in EtOH, bonded to 2 H, O and C; its sort is unchecked against measurements", "r²SCAN": 293.55, "HSE06": 293.63, "PBEsol": 293.46}, {"member": "amorphous Al₂O₃ with 7.2 OH per nm²", "note": "1s of C in EtOH, bonded to 2 H, O and C", "r²SCAN": 292.65, "HSE06": 292.74, "PBEsol": 292.55}], "agreement": {"margin": 0.1, "all methods": {"on_each_member's_sign": {"agree": 3, "disagree": 0}, "on_each_pair's_order": {"agree": 3, "disagree": 0}}, "HSE06 against r²SCAN": {"on_each_member's_sign": {"agree": 3, "disagree": 0}, "on_each_pair's_order": {"agree": 3, "disagree": 0}, "mean_difference": 0.0867, "mean_absolute_difference_as_percent_of_the_mean_size": 0.0, "mean_absolute_difference_in_changes_between_members_as_percent_of_their_mean_size": 1.1}, "PBEsol against r²SCAN": {"on_each_member's_sign": {"agree": 3, "disagree": 0}, "on_each_pair's_order": {"agree": 3, "disagree": 0}, "mean_difference": -0.107, "mean_absolute_difference_as_percent_of_the_mean_size": 0.0, "mean_absolute_difference_in_changes_between_members_as_percent_of_their_mean_size": 4.4}}}, {"quantity": "shift from free EtOH's C bonded to 2 H, O and C, in eV", "methods_and_checks": ["Plane-wave PAW DFT in VASP 6.6.1, as the difference of total energies with and without a core hole, corrected on a surface for the hole's periodic images. Each functional takes the same structure, which r²SCAN+rVV10 in our DFT code relaxed, mostly from a learned potential's proposal. Each element's binding energies are tied to one measured line, so the functionals' agreement on their size shows little, and it's their changes between members that test them. The runs have a frozen core, and on our test molecules r²SCAN's 2p shifts of Al, Si, P and S were on average 6 to 7% larger than all-electron PySCF's, by up to 0.6 eV, and some metals' were off by as large a share or more. A small shift whose initial- and final-state parts nearly cancel can be off by a larger one. A member with unlike atoms of an element gives the sort that its note names. Unless the quantity names an element, that atom can be of another element from one member to the next, as the one that binds comes first. Outside metals each face has its own zero, its vacuum level, so a change of binding energy between faces includes that of their potentials, and spectra wouldn't show it as it stands. Members can differ in their site and coverage, and their own records have the known errors."], "members": [{"member": "bare amorphous Al₂O₃", "note": "1s of C in EtOH, bonded to 2 H, O and C; counted from free EtOH's C bonded to 2 H, O and C", "r²SCAN": 0.93, "HSE06": 0.99, "PBEsol": 0.8}, {"member": "amorphous Al₂O₃ with 7.2 F per nm²", "note": "1s of C in EtOH, bonded to 2 H, O and C; counted from free EtOH's C bonded to 2 H, O and C; its sort is unchecked against measurements", "r²SCAN": 1.2, "HSE06": 1.25, "PBEsol": 1.11}, {"member": "amorphous Al₂O₃ with 7.2 OH per nm²", "note": "1s of C in EtOH, bonded to 2 H, O and C; counted from free EtOH's C bonded to 2 H, O and C", "r²SCAN": 0.31, "HSE06": 0.36, "PBEsol": 0.19}], "agreement": {"margin": 0.1, "all methods": {"on_each_member's_sign": {"agree": 3, "disagree": 0}, "on_each_pair's_order": {"agree": 3, "disagree": 0}}, "HSE06 against r²SCAN": {"on_each_member's_sign": {"agree": 3, "disagree": 0}, "on_each_pair's_order": {"agree": 3, "disagree": 0}, "mean_difference": 0.0533, "mean_absolute_difference_as_percent_of_the_mean_size": 6.6, "mean_absolute_difference_in_changes_between_members_as_percent_of_their_mean_size": 1.1}, "PBEsol against r²SCAN": {"on_each_member's_sign": {"agree": 3, "disagree": 0}, "on_each_pair's_order": {"agree": 3, "disagree": 0}, "mean_difference": -0.113, "mean_absolute_difference_as_percent_of_the_mean_size": 13.9, "mean_absolute_difference_in_changes_between_members_as_percent_of_their_mean_size": 4.5}}}, {"quantity": "shift from free EtOH's C bonded to 3 H and C, in eV", "methods_and_checks": ["Plane-wave PAW DFT in VASP 6.6.1, as the difference of total energies with and without a core hole, corrected on a surface for the hole's periodic images. Each functional takes the same structure, which r²SCAN+rVV10 in our DFT code relaxed, mostly from a learned potential's proposal. Each element's binding energies are tied to one measured line, so the functionals' agreement on their size shows little, and it's their changes between members that test them. The runs have a frozen core, and on our test molecules r²SCAN's 2p shifts of Al, Si, P and S were on average 6 to 7% larger than all-electron PySCF's, by up to 0.6 eV, and some metals' were off by as large a share or more. A small shift whose initial- and final-state parts nearly cancel can be off by a larger one. A member with unlike atoms of an element gives the sort that its note names. Unless the quantity names an element, that atom can be of another element from one member to the next, as the one that binds comes first. Outside metals each face has its own zero, its vacuum level, so a change of binding energy between faces includes that of their potentials, and spectra wouldn't show it as it stands. Members can differ in their site and coverage, and their own records have the known errors."], "members": [{"member": "bare amorphous Al₂O₃", "note": "1s of C in EtOH, bonded to 3 H and C; counted from free EtOH's C bonded to 3 H and C", "r²SCAN": 0.5, "HSE06": 0.51, "PBEsol": 0.39}, {"member": "amorphous Al₂O₃ with 7.2 F per nm²", "note": "1s of C in EtOH, bonded to 3 H and C; counted from free EtOH's C bonded to 3 H and C; its sort is unchecked against measurements", "r²SCAN": 0.85, "HSE06": 0.88, "PBEsol": 0.77}, {"member": "amorphous Al₂O₃ with 7.2 OH per nm²", "note": "1s of C in EtOH, bonded to 3 H and C; counted from free EtOH's C bonded to 3 H and C", "r²SCAN": -0.07, "HSE06": -0.04, "PBEsol": -0.17}], "agreement": {"margin": 0.1, "all methods": {"on_each_member's_sign": {"agree": 2, "disagree": 0, "too_close_to_tell": 1}, "on_each_pair's_order": {"agree": 3, "disagree": 0}}, "HSE06 against r²SCAN": {"on_each_member's_sign": {"agree": 2, "disagree": 0, "too_close_to_tell": 1}, "on_each_pair's_order": {"agree": 3, "disagree": 0}, "mean_difference": 0.0233, "mean_absolute_difference_as_percent_of_the_mean_size": 4.9, "mean_absolute_difference_in_changes_between_members_as_percent_of_their_mean_size": 2.2}, "PBEsol against r²SCAN": {"on_each_member's_sign": {"agree": 2, "disagree": 0, "too_close_to_tell": 1}, "on_each_pair's_order": {"agree": 3, "disagree": 0}, "mean_difference": -0.0967, "mean_absolute_difference_as_percent_of_the_mean_size": 20.4, "mean_absolute_difference_in_changes_between_members_as_percent_of_their_mean_size": 3.3}}}, {"quantity": "shift from the substrate's own line, of a surface atom that the species has changed, in eV", "methods_and_checks": ["Plane-wave PAW DFT in VASP 6.6.1, as the difference of total energies with and without a core hole, corrected on a surface for the hole's periodic images. Each functional takes the same structure, which r²SCAN+rVV10 in our DFT code relaxed, mostly from a learned potential's proposal. Each element's binding energies are tied to one measured line, so the functionals' agreement on their size shows little, and it's their changes between members that test them. The runs have a frozen core, and on our test molecules r²SCAN's 2p shifts of Al, Si, P and S were on average 6 to 7% larger than all-electron PySCF's, by up to 0.6 eV, and some metals' were off by as large a share or more. A small shift whose initial- and final-state parts nearly cancel can be off by a larger one. A member with unlike atoms of an element gives the sort that its note names. Unless the quantity names an element, that atom can be of another element from one member to the next, as the one that binds comes first. Outside metals each face has its own zero, its vacuum level, so a change of binding energy between faces includes that of their potentials, and spectra wouldn't show it as it stands. Members can differ in their site and coverage, and their own records have the known errors."], "members": [{"member": "bare amorphous Al₂O₃", "note": "2p3/2 of surface Al bonded to 3 O, and to O of the species", "r²SCAN": -0.51, "HSE06": -0.49, "PBEsol": -0.42}, {"member": "amorphous Al₂O₃ with 7.2 F per nm²", "note": "2p3/2 of surface Al bonded to F and 4 O, and to O of the species; its sort is unchecked against measurements", "r²SCAN": 0.71, "HSE06": 0.69, "PBEsol": 0.65}, {"member": "amorphous Al₂O₃ with 7.2 OH per nm²", "note": "2p3/2 of surface Al bonded to 5 O, and to O of the species", "r²SCAN": 0.8, "HSE06": 0.82, "PBEsol": 0.77}], "agreement": {"margin": 0.1, "all methods": {"on_each_member's_sign": {"agree": 3, "disagree": 0}, "on_each_pair's_order": {"agree": 2, "disagree": 0, "too_close_to_tell": 1}}, "HSE06 against r²SCAN": {"on_each_member's_sign": {"agree": 3, "disagree": 0}, "on_each_pair's_order": {"agree": 2, "disagree": 0, "too_close_to_tell": 1}, "mean_difference": 0.00667, "mean_absolute_difference_as_percent_of_the_mean_size": 3.0, "mean_absolute_difference_in_changes_between_members_as_percent_of_their_mean_size": 3.1}, "PBEsol against r²SCAN": {"on_each_member's_sign": {"agree": 3, "disagree": 0}, "on_each_pair's_order": {"agree": 2, "disagree": 0, "too_close_to_tell": 1}, "mean_difference": 0.0, "mean_absolute_difference_as_percent_of_the_mean_size": 8.9, "mean_absolute_difference_in_changes_between_members_as_percent_of_their_mean_size": 11.5}}}]}